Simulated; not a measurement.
{"formula": "AgVO3·H2O", "space_group": "Pnma", "property": "point defect", "of": {"defect": "Mo on V's site"}, "method": {"name": "HSE06 supercell at one k-point, with the atoms held where r²SCAN+rVV10 left them after a search in PBEsol, and corrected for its size", "program": "VASP 6.6.1, with our DFT code for the band gap and the permittivities, and pydefect 0.10.1 for the correction"}, "notes": ["The remaining notes are on the crystal's structure and ground state.", "r²SCAN+rVV10 puts Cu's and Ag's filled d levels too high, so such a compound's gap is typically 0.8 to 1.5 eV too narrow, and can close."], "caution": "Some of these results are doubtful; see the notes after them.", "structure": {"cell": {"a": 6.565, "b": 3.69, "c": 15.382}, "sites": [["Ag", "4c", 0.0861, 0.25, 0.0941], ["V", "4c", 0.3804, 0.25, 0.9387], ["O", "4c", 0.0842, 0.25, 0.4685], ["O", "4c", 0.1243, 0.25, 0.9453], ["O", "4c", 0.1995, 0.25, 0.2282], ["O", "4c", 0.4513, 0.25, 0.8372], ["H", "8d", 0.1427, 0.0449, 0.2608]], "relaxed_in": "r²SCAN+rVV10", "starting_structure": "a measured one from the Crystallography Open Database"}, "values": {"stable_charges": null, "transition_levels": null}, "ground_state": {"method": "r²SCAN+rVV10", "program": "our DFT code", "energy_above_hull_meV_per_atom": 57, "magnetic_order": "none"}, "notes_on_the_results": {"notes": ["Charges from +1 to −1 were calculated, in a supercell of 128 atoms whose images lie 9.9 Å apart. There, at one mean-value k-point, away from Γ, VASP relaxed ten defect structures with PBEsol, and then, with r²SCAN+rVV10, the best at each charge that the defect held. A relaxation stops, often at its first step in the second functional, once it is predicted to gain under 4 meV more in the first or 8 meV in the second, and that gain is counted. One that runs out of steps may have up to 50 meV left. The size correction (after Kumagai and Oba) uses a static permittivity taken as 6.3 to 14.6 by axis. In our DFT code's perturbation theory with r²SCAN a polar vibration is too near zero in frequency to fix the permittivity, and that vibration is taken as real and very soft.", "VASP then ran HSE06 on three of the defect's structures and on the perfect cell, with the atoms held. Those are the states that were stable in r²SCAN or might become so, with any other spin that lay lowest in PBEsol but that neither of the two could hold, and the hybrid hasn't tested any other charge. The valence-band top is the perfect cell's highest level, moved by r²SCAN's step from its k-point to the true top, and the gap of 3.3 eV is HSE06's by our DFT code.", "Its levels in HSE06 aren't settled, since not every run finished soundly.", "Counting from the valence-band top, the study from r²SCAN+rVV10's energies, in the same gap, has (+1/0) at 2.28 eV; (0/−1) at 2.84 eV.", "These further numbers aren't settled. By HSE06's own states, at +1 and 0, (+1/0) lies 0.93 eV below the conduction-band bottom.", "The remaining notes are on the crystal's structure and ground state.", "The crystal's relaxation moved far from the starting structure.", "Its volume ends 9% smaller and its cell's a ends 8% shorter than in the measured structure from which it began. The calculation leaves out thermal and zero-point expansion."], "on_the_method": {"known_error": "Twenty donors' levels were 0.13 eV from measured ones on average, but the eight deeper than 0.1 eV were 0.3 off and the worst 1.2."}}, "run_times": {"this_property": ["Our DFT code, r²SCAN single point (32 atoms, 24 k-points): 12 s on 4 vCPUs (AMD EPYC).", "Our DFT code, r²SCAN single point (32 atoms, 108 k-points): 17 s on 16 vCPUs (AMD EPYC).", "Our DFT code, r²SCAN single point with band energies, 3 runs (32 atoms, 24 k-points): from 10 s (bands at 25 k-points) to 14 s (bands at 36 k-points) on 16 vCPUs (AMD EPYC), summing to 38 s.", "Our DFT code, HSE06 single point with band energies (32 atoms, 24 k-points, bands at 3 k-points): 2.7 min on 16 vCPUs (AMD EPYC).", "Our DFT code, r²SCAN single point with band energies (32 atoms, 64 k-points, bands at 4 k-points): 9 s on 16 vCPUs (AMD EPYC).", "Our DFT code, r²SCAN DFPT Γ-point phonons, permittivity and Born charges with their ground state (32 atoms, 40 k-points, further k-points of its own for the field's response): 76 s on 16 vCPUs (AMD EPYC).", "pydefect, finite-size charge corrections, 11 runs: 2 to 4 s each on 4 vCPUs (AMD EPYC), summing to 28 s.", "Its runs, timed or not, include those on the perfect crystal, and the semilocal search for the defect's structures."]}}